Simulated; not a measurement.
{"material": "amorphous Si₄₇La₄₄Mg₉ oxynitride with 18% N", "family": "silicate, aluminate and oxynitride glasses", "design": {"Al": 0, "Mg": 9, "Sr": 0, "La": 44, "Y": 0, "Sc": 0, "Ta": 0, "Ti": 0, "nitrogen": 18}, "nominal_atomic_percent": {"Si": 18.43, "La": 17.25, "Mg": 3.53, "O": 49.85, "N": 10.94}, "method": "A learned potential (a NEP fitted to r²SCAN) cooled 16 melts of about 401 atoms from 3760 K at 7 K/ps in LAMMPS. Anions were kept from pairing in the melts, and any percentage of N in the name is of the anions. The densities and neighbours are the potential's, at 300 K, over the 16 that stayed amorphous. The mean coordination counts the anions around a cation, which lie within 3.2 Å of La, 2.7 Å of Mg and 2.1 Å of Si, or 0.1 Å more for nitrogen. The neighbours are counted in the same way. The rest are means over small cells, which the potential quenched faster. r²SCAN in the DFT code relaxed the atoms without spin, in a cell whose volume the potential had set, and HSE06 was run on the result. A gap lies between a cell's highest filled and lowest empty levels at Γ, so tail and defect states count. The formation energy is from the elements' crystals and O₂ and N₂ molecules, with no correction. The quench is many orders of magnitude faster than any real melt's, and the glass has no hydrogen or pores, so a deposited film may be denser or lighter. This composition may crystallise, unmix or lose nitrogen when it is really melted.", "check_against_measurements": {"summary": "This method's density was compared with 56 measurements on bulk silicate, aluminate and oxynitride glasses, of which 23 were new after the potential's last refit. It was 4% low on average and 11% low at worst, in the only glass with Ta, and a change between two glasses was off by 3.7% (root mean square). Only one glass had Ti, and every one with nitrogen also had Mg, Sr, Sc, Y or La. The number density is the same quantity over the known mean mass, so it has the same errors. No deposited film was compared, and nor was any gap, formation energy or coordination number.", "properties": {"density": {"bar": "met", "least_change_taken_as_resolved": "8%"}, "number density": {"bar": "met", "least_change_taken_as_resolved": "8%"}}}, "density_g_per_cm3": {"mean": 4.586, "standard_error": 0.007}, "atoms_per_nm3": {"mean": 69.913, "standard_error": 0.124}, "mean_coordination": {"mean": 5.52, "standard_error": 0.019}, "formation_energy_ev_per_atom": {"mean": -2.943, "standard_error": 0.018}, "r2scan_gap_ev": {"mean": 3.605, "standard_error": 0.053}, "hse06_gap_ev": {"mean": 4.608, "standard_error": 0.059}, "each_glass_density_g_per_cm3": [4.571, 4.55, 4.588, 4.622, 4.596, 4.652, 4.603, 4.576, 4.601, 4.559, 4.614, 4.583, 4.58, 4.581, 4.527, 4.567], "neighbours": {"La": {"O": {"number": 6.189, "distance_angstrom": 2.578}, "N": {"number": 1.123, "distance_angstrom": 2.706}}, "Mg": {"O": {"number": 4.08, "distance_angstrom": 2.073}, "N": {"number": 0.624, "distance_angstrom": 2.153}}, "Si": {"O": {"number": 2.827, "distance_angstrom": 1.65}, "N": {"number": 1.173, "distance_angstrom": 1.712}}}, "small_cells": {"asked": 6, "relaxed": 6, "with_hse06": 6, "whose_relaxation_ended_early": 0, "with_crystalline_order": 0}, "run_times": ["a learned potential's quench at 7 K/ps in LAMMPS, 4 melts to a run, 4 runs (398 to 403 atoms): 2,662 to 3,819 s each on 4 vCPUs (AMD EPYC, Intel Xeon).", "a learned potential's quench of 6 small cells in LAMMPS (79 atoms): 216 s on 4 vCPUs (AMD EPYC).", "r²SCAN relaxation, 6 runs (79 to 82 atoms): 40 to 113 s each on 16 vCPUs (Intel Xeon).", "r²SCAN single point, 6 runs (79 to 82 atoms): 11 to 19 s each on 16 vCPUs (Intel Xeon).", "HSE06 single point, 6 runs (79 to 82 atoms): 12 to 52 s each on 16 vCPUs (AMD EPYC, Intel Xeon)."]}